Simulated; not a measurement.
{"formula": "Ti5NbC6", "space_group": "C2/m", "property": "optical response and colour of a metal", "method": {"name": "r²SCAN", "program": "dft", "known_error": "In our tests on 21 metals, its reflectance near 633 nm missed the measured one by 4 percentage points in the median, but by 19 to 28 in copper, TiN and AuAl₂, and in an earlier test by 38 in VN."}, "notes": ["The spectrum is that of independent particles, without local fields or spin–orbit coupling. The free electrons' damping isn't calculated, but taken as 0.1 eV. The transitions between bands are smeared by 0.1 eV, and their lifetimes, which would smooth peaks and dips, are left out.", "A reflectance is a flat surface's at normal incidence, and the colour is that of its mirror reflection in daylight. They and ε are means over polarisations. The film is free-standing and has that mean ε, and the sunlight is AM1.5G. The sphere is far smaller than the wavelength, and a value for a range is a mean over photon energy.", "The lowest plasmon is taken as the first energy at which ε₁ rises through zero with an ε₂ under 2, or under 5 if that zero is sharp. The strongest peak of energy loss can lie far higher. Over 8 eV ε₁ often grazes zero, so the plasmon can be many eV wide, and another zero could have counted. Its energy hasn't been tested against measurement."], "structure": {"cell": {"a": 5.335, "b": 9.239, "c": 5.334, "beta": 109.47}, "sites": [["Ti", "2a", 0, 0, 0], ["Ti", "4g", 0, 0.3326, 0], ["Ti", "4h", 0, 0.1665, 0.5], ["Nb", "2d", 0, 0.5, 0.5], ["C", "4i", 0.2479, 0, 0.7513], ["C", "8j", 0.2481, 0.1679, 0.2481]], "relaxed_in": "r²SCAN", "starting_structure": "a calculated one from the Alexandria database"}, "values": {"unscreened_plasma_energy_of_free_electrons_eV": 4.65, "least_unscreened_plasma_energy_over_polarisations_eV": 4.57, "polarisation_of_plasmon_and_onset": "none, as they are those of the mean ε", "lowest_plasmon_eV": 12.34, "interband_onset_eV": null, "reflectance_percent": {"450 nm": 47, "550 nm": 45, "633 nm": 46, "650 nm": 46}, "permittivity_at_633_nm": {"ε1": 10, "ε2": 18}, "interband_ε2": {"0.5 eV": 12, "0.75 eV": 8.2, "1 eV": 8.4, "1.25 eV": 9.5, "1.5 eV": 13, "2 eV": 17, "3 eV": 25, "5 eV": 11}, "colour_CIELAB": {"L*": 73, "a*": 2, "b*": -2, "C*": 3}, "sunlight_absorbed_by_an_opaque_piece_percent": 51, "daylight_through_a_10_nm_film_percent": 25, "width_of_hyperbolic_range_eV": 0.0, "absorption_of_a_small_sphere_in_water_um2_per_um3": {"400 to 700 nm": 9.4, "700 to 1350 nm": 6.3}, "mean_interband_ε2_from_800_to_2500_nm": 9.7}, "ground_state": {"method": "r²SCAN", "program": "dft", "energy_above_hull_meV_per_atom": 0, "magnetic_order": "none"}, "notes_on_the_results": {"notes": ["The free electrons' plasma energy is 4.65 eV (4.7 at 31° from a, 4.7 at 50° from c and 4.6 along b). The mean ε₁ first rises through zero at 1.02 eV, but with an ε₂ of 10 that is too damped to count as a plasmon. The lowest zero that is sharp, or has little loss, is the plasmon at 12.34 eV.", "Up to 8 eV, the mean ε₂ of the transitions between bands has local peaks of 25 at 3.0 eV and 10 at 7.4 eV. It is already over 1 at 0.3 eV, the lowest energy that is looked at, so no onset is given. A clear window, in which it stays under 1 just above the plasmon, is looked for only where the plasmon lies under 5 eV.", "Between 0.5 and 5 eV, a small sphere of it in water absorbs with its most prominent peak at 0.98 eV, where its cross-section for each volume is 9.7 μm² per μm³ and ε is −2.2 + 11i for the polarisation that absorbs most. By 5 eV that cross-section has risen further, to 40. The sphere's plasmon needs ε₁ near −3.5 and a small ε₂.", "From 7.03 eV to 7.23 eV, ε₁ is negative for one polarisation and positive for another. But to count as hyperbolic it has to be larger in size than ε₂ in both, and no such range is 0.05 eV wide. Within that stretch it comes nearest at 7.16 eV, where ε is −0.68 + 8.5i along b and 0.34 + 8.5i nearly perpendicular to the ab plane."]}, "run_times": {"this_property": ["r²SCAN single point with independent-particle optics (12 atoms, 8×8×8 k-mesh, 72 empty bands): 9.7 min on 16 vCPUs (AMD EPYC)."]}}